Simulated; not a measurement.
{"formula": "PaOTeI", "space_group": "R3m", "property": "one free layer's structure and bands, and the energy to peel it off the crystal", "method": {"name": "r²SCAN+rVV10, with HSE06 for the gap that is marked so", "program": "dft", "known_error": "In our tests its exfoliation energies lay within the wide scatter of measurements for three crystals and 35% under the one measurement for a fourth, the gaps of 11 monolayers were on average a fifth narrower than tunnelling spectra give on a substrate (which itself narrows them), and the ionisation energies of three dichalcogenides were within 0.15 eV of the usual values on a substrate, so that with the narrow gaps their affinities came out 0.4 to 0.6 eV too large, while wide-gap BN's ionisation energy was 1.5 eV too small. Those tests were all without HSE06."}, "notes": ["A layer's two faces differ, and the crystal's layers all point one way, so the free layer's energy includes that of the field across it, which the crystal lacks.", "The layer is polar, so its ionisation energies and affinities are for its lower face and then its upper one, by the heights in its structure.", "The layer's other figures leave out spin–orbit coupling.", "The shortest contact between the crystal's layers is Te–I.", "The layer was relaxed with about 14 Å of vacuum between its images, keeping its symmetry, and wasn't tested for distortions or unstable vibrations. Its cell is converged to about 0.3% by its stress, with any steps made between relaxations in fixed cells.", "The space group and the ground state are the bulk crystal's, as are the sizes of the errors in the later notes, though their warnings about the method hold for the layer too.", "The remaining notes are on the crystal's structure and ground state.", "Few compounds of Pa have been made, so a missing competing phase is likelier than usual.", "The ground state's two gaps alone don't show whether spin–orbit coupling has inverted the bands.", "Where empty 5f levels set the gap, that in r²SCAN+rVV10 can be far narrower than a hybrid functional's, and we haven't tested it against measurement.", "With spin–orbit coupling a gap in r²SCAN+rVV10 is usually too narrow, unless the bands are inverted, so it needn't be nearer the real one than the gap without."], "caution": "Some of these results are doubtful; see the notes after them.", "values": {"exfoliation_energy_meV_per_Å2": 20.7, "exfoliation_energy_meV_per_atom": 69, "layer_band_gap_eV": 0.5, "layer_gap_is_direct": true, "layer_valence_top_at": "Γ", "layer_conduction_bottom_at": "Γ", "layer_band_gap_hse06_eV": 0.88, "layer_band_gap_with_spin_orbit_eV": 0.27, "layer_ionisation_energy_eV": [5.12, 5.38], "layer_electron_affinity_eV": [4.62, 4.88], "layer_step_in_vacuum_level_eV": 0.26, "layer_magnetic_order": "none", "layer_thickness_between_outermost_nuclei_Å": 4.54, "layer_strain_when_freed_percent": 0.0, "layer_spacing_in_the_crystal_Å": 7.87, "shortest_contact_between_layers_Å": 4.02}, "structure": {"free_layer": {"layer_group_in_its_standard_setting": "p3m1", "cell": {"a": 3.914, "b": 3.914, "gamma": 120.0}, "columns": ["element", "x", "y", "height_Å"], "atoms": [["Pa", 0.3333, 0.6667, 0.15], ["O", 0.6667, 0.3333, 0.006], ["Te", 0.0, 0.0, 2.272], ["I", 0.0, 0.0, -2.272]], "relaxed_in": "r²SCAN+rVV10"}, "bulk_crystal": {"cell": {"a": 3.914, "c": 23.597}, "sites": [["Pa", "3a", 0, 0, 0], ["O", "3a", 0, 0, 0.3273], ["Te", "3a", 0, 0, 0.7566], ["I", "3a", 0, 0, 0.5642]], "relaxed_in": "r²SCAN+rVV10", "starting_structure": "a calculated one from the Alexandria database"}}, "ground_state": {"method": "r²SCAN+rVV10", "program": "dft", "energy_above_hull_meV_per_atom": 11, "magnetic_order": "none"}, "notes_on_the_results": {"notes": ["Where the edges lie is less sure than the gap, since other valleys may come close.", "In HSE06, by the DFT code, at the same positions and without spin–orbit coupling or a dipole correction, the layer's gap is 0.88 eV, direct or nearly so. The crystal's gap in HSE06 is 0.77 eV.", "In the DFT code's r²SCAN+rVV10, with no dipole correction, the layer's gap is 0.27 eV with spin–orbit coupling and 0.50 eV without. The gaps alone don't show whether it has inverted the bands."]}, "run_times": {"this_property": ["r²SCAN+rVV10 single point, 7 runs (4 atoms): from 9 s (64 k-points, cell with vacuum) to 29 s (320 k-points) on 4 vCPUs (Intel Xeon), summing to 2.3 min.", "r²SCAN+rVV10 relaxation in a fixed cell, 2 runs (4 atoms, 64 k-points, cell with vacuum, 5 steps): 19 to 21 s each on 4 vCPUs (Intel Xeon).", "r²SCAN+rVV10 single point with band energies, 4 runs (4 atoms, 64 k-points, cell with vacuum): from 12 s to 30 s (both of those: bands at 79 k-points) on 4 vCPUs (Intel Xeon), summing to 75 s.", "HSE06 single point with band energies, 2 runs (4 atoms): 60 s (98 k-points, bands at 1 k-point, cell with vacuum) and 61 s (196 k-points, bands at 2 k-points) on 16 vCPUs (Intel Xeon).", "HSE06 single point, 2 runs (4 atoms): 58 s (98 k-points, cell with vacuum) and 74 s (196 k-points) on 16 vCPUs (Intel Xeon).", "r²SCAN+rVV10+SOC single point with band energies, 2 runs (4 atoms, 98 k-points, cell with vacuum): 13 s (bands at 9 k-points) and 17 s (with a search for the band edges over many further k-points) on 16 vCPUs (Intel Xeon).", "Together these used 92 vCPU-minutes."]}}